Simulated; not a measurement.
{"formula": "SrAu4Ge3", "space_group": "P4/mmm", "property": "relaxed structure and formation energy", "method": {"name": "r²SCAN", "program": "dft", "known_error": "On alloys and other crystals with few anions or none in our tests, it missed measured formation enthalpies by 0.05 eV per atom and volumes by 1.5% on average. Its competing phases and elements may have used any of our builds. Put on one zero, their energies agreed within 0.13 meV per atom in nine of ten, but about one magnetic run in fifty ended in another state."}, "notes": ["A learned potential took the relaxation's first steps, and DFT finished it. No distortion of lower symmetry was looked for, except any that an order of spins or orbitals brings, so the crystal may be unstable against one.", "The values with spin–orbit coupling rest on a further run, with no atom moved. All the others leave it out.", "The hull is built from a list of measured and predicted phases of these elements, in the same method. Most of those were relaxed by a learned potential and then loosely by DFT, which in a few left the potential's cell as it was.", "In our tests the cohesive energies of 22 transition metals missed by 0.4 eV per atom on average, and a compound carries its elements' errors in proportion.", "The states at the Fermi level are averaged over about 0.1 eV.", "A label such as Ge1 counts that element's sites, in the structure's order.", "The formation energy is relative to fcc Sr (ferromagnetic in r²SCAN, unlike the real metal; the moments lower that metal by about 8 meV per Sr atom), fcc Au and diamond Ge.", "Our list of phases has no other structure of this formula, so none was compared."], "structure": {"cell": {"a": 4.573, "c": 7.94}, "sites": [["Sr", "1a", 0, 0, 0], ["Au", "4i", 0, 0.5, 0.3131], ["Ge", "1b", 0, 0, 0.5], ["Ge", "2h", 0.5, 0.5, 0.1595]], "relaxed_in": "r²SCAN", "before_relaxation": {"source": "a calculated one from the Alexandria database", "space_group": "P4/mmm", "cell": {"a": 4.664, "c": 7.931}, "sites": [["Sr", "1a", 0, 0, 0], ["Au", "4i", 0, 0.5, 0.3114], ["Ge", "1b", 0, 0, 0.5], ["Ge", "2h", 0.5, 0.5, 0.1614]]}}, "values": {"formation_energy_eV_per_atom": -0.29, "energy_above_hull_meV_per_atom": 64, "cohesive_energy_eV_per_atom": 3.68, "band_gap_eV": 0.0, "states_at_fermi_level_per_eV_per_atom": 0.34, "unenhanced_sommerfeld_coefficient_mJ_per_K2_per_mol_of_atoms": 0.8, "density_g_per_cm3": 10.93, "volume_Å3_per_atom": 20.76, "magnetic_order": "none", "formation_energy_with_spin_orbit_eV_per_atom": -0.295, "band_gap_with_spin_orbit_eV": 0.0, "states_at_fermi_level_with_spin_orbit_per_eV_per_atom": 0.34, "dimensions_of_bonding": 3, "is_polar": false, "nearest_neighbours_Å": {"Ge–Ge": 2.53, "Au–Ge": 2.59, "Sr–Au": 3.38}, "neighbours": {"Sr": "8 Au at 3.38 Å and 8 Ge at 3.47 Å [2 more Ge at 3.97 Å]", "Au": "4 Ge (2 at 2.59 and 2 at 2.73 Å), 5 Au (1 at 2.97 and 4 at 3.23 Å) and 2 Sr at 3.38 Å", "Ge1": "8 Au at 2.73 Å [cube]", "Ge2": "1 Ge at 2.53 Å, 4 Au at 2.59 Å and 4 Sr at 3.47 Å"}, "lowest_mixture_of_other_formulas": [{"formula": "SrAu5", "space_group": "P6/mmm", "share_of_atoms": 0.375, "formation_energy_eV_per_atom": -0.482, "structure_is_from": "the Materials Project"}, {"formula": "SrAu3Ge", "space_group": "P4/nmm", "share_of_atoms": 0.312, "formation_energy_eV_per_atom": -0.554, "structure_is_from": "the Materials Project"}, {"formula": "Ge", "share_of_atoms": 0.312}], "energy_above_that_mixture_meV_per_atom": 64}, "notes_on_the_results": {"notes": ["The relaxed crystal is itself among the listed phases, one from Alexandria.", "No lower state came from starting with parallel spins."]}, "run_times": {"relaxation_and_ground_state": ["The learned potential PET-MAD, first guess at the structure, which DFT may not use (8 atoms): 13 s on 4 vCPUs (AMD EPYC).", "r²SCAN single point, 5 runs (8 atoms): from 7 s (192 k-points, light settings) to 14 s (512 k-points) on 4 vCPUs (AMD EPYC), summing to 49 s.", "r²SCAN relaxation (8 atoms, 216 k-points, 6 steps): 16 s on 4 vCPUs (AMD EPYC).", "r²SCAN relaxation (8 atoms, 512 k-points, 5 steps): 12 s on 16 vCPUs (AMD EPYC).", "r²SCAN single point with band energies (8 atoms, 294 k-points, bands at 144 k-points): 15 s on 4 vCPUs (AMD EPYC).", "r²SCAN single point with density of states (8 atoms, 128 k-points, 1,024-point k-mesh for the density of states): 17 s on 4 vCPUs (AMD EPYC).", "r²SCAN+SOC single point with density of states (8 atoms, 128 k-points, 1,024-point k-mesh for the density of states): 19 s on 16 vCPUs (AMD EPYC).", "Together these used 16 vCPU-minutes."]}}